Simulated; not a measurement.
{"material": "amorphous SiO₂/largely crystalline HfO₂ with an oxide layer of 50% Ce and 50% Po", "family": "dipole layers between amorphous silica and largely crystalline hafnia", "design": {"dopant": "Ce", "codopant": "Po", "share": 50}, "added_cations_1e14_per_cm2": {"Ce": 3.63, "Po": 3.63}, "method": "Learned potentials made this structure. NEP89 quenched the two films, and PET-MAD relaxed them, and then, with every mass set to 25 u, melted the middle of the stack at 5000 K, held it at 3200 K for 4.5 ps, cooled it to 1400 K in 9 ps and then to 100 K, and relaxed it. r²SCAN at 500 eV (PAW, Γ point, dipole correction) then relaxed it for up to 12 steps, towards 0.12 eV/Å. Atoms tagged 0 stayed where the potentials put them, and those tagged 2 moved as one body. The undoped stacks' and crystalline oxides' values were calculated beforehand in the DFT code, with the same PAW files. A threshold shift is the vacuum step of a blank, which is the same stack with a layer of HfO₂, less this stack's.", "check_against_measurements": "This method missed its check: for six elements, differences between mean shifts were 0.32 V off, where 0.25 was allowed and predicting no change gives 0.44. That supports a large change's direction, and not its size. The other quantities are unchecked. No measured shift was compared for Ce. No measured shift was compared for Po.", "limits": "There is no silicon channel, gate metal or fixed charge, and the layer was put at the interface by hand. The potentials have no explicit long-range electrostatics. PET-MAD's energies favour large dipoles more than r²SCAN's do, so it probably exaggerates differences between layers. The slab's free faces can set its gap. The melt's height is fixed by an assumed volume for each oxide, which the added thickness mostly repeats.", "note": "This is one small glass. Its step scatters from glass to glass by 0.6 to 1.2 V, depending on the layer, so only the mean of many is a prediction. A state's shares are as the DFT code divides it among the atoms, and another division would give other shares.", "zero_of_the_shifts": "The blank only adds HfO₂ to HfO₂, which should shift nothing, yet its vacuum step lies 0.26 ± 0.05 V from that of the stack with no layer, for an unknown cause. So the zero of these shifts is unsure by about that much, and those from the blank were mostly more negative than the measured ones.", "threshold_shift_of_all_cells_V": {"mean": -0.741, "standard_error": 0.06, "cells": 122, "mean_from_the_stack_with_no_layer": -0.474}, "left_out_of_the_mean_because": "the gap was under 0.2 eV", "r2SCAN": {"vacuum_step_hafnia_less_silica_eV": 0.067, "slab_gap_eV": 0.035, "highest_filled_state_shares": {"O": 0.93, "Si": 0.0, "Hf": 0.05, "Ce": 0.01, "Po": 0.0}, "lowest_empty_state_shares": {"O": 0.03, "Si": 0.0, "Hf": 0.0, "Ce": 0.97, "Po": 0.0}, "threshold_shift_V": -1.238, "largest_force_left_eV_per_angstrom": 0.081, "dopants": {"Ce": {"effective_coordination_number": 4.96, "oxygen_bond_angstrom": 2.228, "share_of_its_oxygens_on_Si": 0.28, "share_of_its_oxygens_on_Hf": 0.44}, "Po": {"effective_coordination_number": 3.44, "oxygen_bond_angstrom": 2.042, "share_of_its_oxygens_on_Si": 0.17, "share_of_its_oxygens_on_Hf": 0.33}}, "Si_O_Si_bridges": 42, "oxygens_on_one_Si": 12, "O_O_bonds": 0}, "structure_from_the_learned_potentials": {"cell_angstrom": [10.5, 10.5, 30.0], "elements": "O O O O O Si Si O O O O O O O Si O O Si O O O Si Si Si Si O O Si O O O Si O Si O O O O O O O Si O O O Si O Si O O Si Si O O Si O Si O O Si Si O O O Si O Si O O Si O Si Hf Hf Hf Hf Hf O O O O Hf O O Hf O Hf Hf Hf O O O O Hf O Hf O O O O O O O O O O O O O O O Hf Hf O Hf O Hf O O O Hf O Hf O O O O Hf O Hf O Hf Hf Hf O O O O O O O O O Hf O O Ce O O Po O Ce O Po Po O O O O O O O Ce O O O Ce Po", "tags": "111011110011111000011110100010110000011011011000010000010010110001100001212121212122212122111222111222212211211212212212111122111111212212212211111111111111111111111111", "positions_angstrom": [[10.088, 7.653, 15.714], [2.608, 7.652, 10.774], [2.105, 4.44, 10.245], [6.349, 4.383, 5.972], [7.037, 9.016, 9.465], [0.249, 7.958, 17.177], [3.418, 7.025, 12.069], [4.899, 6.438, 11.668], [3.03, 7.819, 6.325], [0.044, 4.913, 8.703], [10.302, 0.344, 10.145], [4.679, 9.103, 15.773], [0.543, 10.167, 12.604], [7.223, 5.118, 11.324], [9.886, 0.387, 11.714], [4.617, 9.996, 6.493], [5.6, 1.878, 5.979], [1.66, 4.864, 8.759], [2.139, 3.711, 7.727], [0.316, 9.589, 17.189], [1.579, 2.506, 17.151], [7.606, 3.59, 10.993], [2.504, 8.859, 9.668], [7.954, 4.515, 6.237], [6.388, 6.444, 11.068], [3.749, 8.804, 8.674], [10.024, 2.492, 7.658], [2.183, 3.877, 6.106], [6.421, 2.861, 10.21], [4.959, 3.397, 8.052], [9.951, 1.862, 12.362], [1.649, 0.528, 13.483], [3.728, 3.622, 5.676], [8.817, 10.15, 6.373], [9.662, 0.844, 5.641], [1.021, 2.878, 5.511], [1.15, 9.013, 8.672], [2.699, 1.304, 12.428], [6.274, 6.504, 9.462], [2.187, 6.271, 8.164], [3.674, 8.152, 13.219], [3.732, 0.672, 11.263], [5.723, 0.973, 8.452], [9.463, 8.43, 10.122], [2.676, 10.232, 10.478], [6.803, 7.678, 8.524], [1.872, 5.429, 5.698], [10.202, 9.527, 9.155], [5.679, 7.827, 7.355], [1.738, 7.316, 17.337], [5.149, 3.364, 6.424], [10.038, 2.383, 6.031], [9.385, 9.998, 7.874], [8.171, 4.303, 7.852], [5.798, 0.552, 6.869], [4.046, 1.952, 10.268], [9.48, 3.697, 8.6], [8.848, 3.365, 5.491], [9.156, 3.232, 14.817], [4.233, 8.568, 7.16], [8.016, 8.857, 10.767], [8.962, 3.349, 10.099], [7.244, 10.468, 6.49], [8.555, 5.945, 5.72], [9.135, 7.288, 6.44], [8.394, 10.122, 11.767], [5.266, 2.313, 9.24], [8.223, 7.359, 7.798], [0.26, 7.228, 6.617], [1.817, 6.752, 6.653], [8.934, 8.699, 5.638], [9.287, 3.121, 13.243], [0.935, 1.32, 24.073], [5.09, 4.848, 20.349], [3.529, 3.07, 22.988], [10.219, 8.155, 20.37], [8.778, 6.57, 22.965], [2.065, 9.998, 14.654], [2.413, 4.819, 22.693], [6.202, 6.617, 20.379], [7.658, 4.821, 22.68], [1.24, 0.678, 16.24], [4.9, 3.074, 24.462], [7.342, 10.064, 24.498], [6.194, 1.318, 24.084], [1.184, 4.736, 18.609], [3.53, 6.572, 22.985], [7.721, 3.142, 19.202], [8.776, 10.07, 22.964], [2.087, 3.068, 24.509], [7.214, 8.443, 18.979], [1.05, 3.169, 20.59], [4.94, 1.035, 14.729], [6.195, 4.82, 24.082], [10.144, 3.07, 24.44], [0.939, 4.817, 24.075], [5.0, 10.479, 11.918], [2.898, 0.03, 17.163], [8.469, 5.887, 14.076], [4.94, 1.326, 22.503], [4.94, 8.32, 22.501], [7.343, 6.57, 24.496], [2.085, 6.57, 24.502], [3.732, 10.216, 20.882], [7.659, 8.319, 22.677], [10.187, 1.323, 22.483], [4.226, 2.086, 18.535], [9.001, 3.121, 20.846], [10.187, 8.324, 22.485], [6.55, 4.748, 18.809], [9.742, 7.514, 18.393], [6.196, 8.317, 24.08], [7.684, 6.514, 18.887], [7.343, 3.071, 24.498], [0.939, 8.321, 24.073], [3.652, 6.315, 20.93], [3.528, 10.073, 22.984], [4.899, 10.073, 24.456], [1.222, 1.79, 14.408], [2.084, 10.07, 24.506], [2.9, 9.857, 19.076], [8.924, 6.498, 20.71], [2.515, 3.109, 19.1], [9.073, 4.643, 18.59], [10.146, 6.571, 24.439], [4.899, 6.572, 24.461], [3.729, 3.048, 20.855], [5.638, 8.629, 20.189], [1.477, 8.635, 19.668], [2.521, 6.546, 19.252], [7.03, 1.726, 17.863], [10.378, 4.79, 20.267], [8.776, 3.071, 22.965], [10.449, 1.412, 20.395], [2.411, 1.322, 22.69], [10.187, 4.818, 22.487], [9.554, 10.059, 20.693], [2.414, 8.324, 22.692], [4.937, 4.825, 22.502], [3.938, 8.036, 19.001], [10.143, 10.076, 24.438], [7.658, 1.319, 22.687], [6.448, 10.336, 20.865], [5.145, 1.263, 20.393], [7.302, 7.689, 11.627], [9.739, 1.241, 16.261], [5.012, 0.82, 16.875], [3.685, 4.858, 18.869], [0.978, 6.434, 20.596], [6.553, 6.082, 15.143], [1.667, 1.006, 19.464], [1.897, 3.775, 12.22], [6.285, 2.954, 20.565], [3.213, 7.846, 15.325], [8.434, 0.189, 17.429], [5.065, 10.248, 18.755], [7.829, 3.058, 12.502], [9.408, 1.844, 18.723], [0.657, 5.105, 15.371], [7.074, 10.423, 15.868], [10.352, 4.307, 12.724], [4.443, 6.262, 15.549], [10.316, 3.632, 16.712], [7.344, 6.601, 16.854], [2.569, 5.781, 12.698], [6.521, 7.872, 14.233], [5.858, 9.862, 13.954], [10.353, 6.422, 14.092]]}, "structure_after_r2SCAN": {"cell_angstrom": [10.5, 10.5, 30.0], "elements": "O O O O O Si Si O O O O O O O Si O O Si O O O Si Si Si Si O O Si O O O Si O Si O O O O O O O Si O O O Si O Si O O Si Si O O Si O Si O O Si Si O O O Si O Si O O Si O Si Hf Hf Hf Hf Hf O O O O Hf O O Hf O Hf Hf Hf O O O O Hf O Hf O O O O O O O O O O O O O O O Hf Hf O Hf O Hf O O O Hf O Hf O O O O Hf O Hf O Hf Hf Hf O O O O O O O O O Hf O O Ce O O Po O Ce O Po Po O O O O O O O Ce O O O Ce Po", "tags": "111011110011111000011110100010110000011011011000010000010010110001100001212121212122212122111222111222212211211212212212111122111111212212212211111111111111111111111111", "positions_angstrom": [[10.059, 7.751, 15.562], [2.601, 7.607, 10.73], [2.072, 4.426, 10.262], [6.349, 4.383, 5.972], [7.034, 9.018, 9.452], [0.189, 8.005, 17.059], [3.405, 7.012, 12.04], [4.889, 6.414, 11.665], [3.03, 7.819, 6.325], [0.044, 4.913, 8.703], [10.264, 0.355, 10.124], [4.685, 9.195, 15.642], [0.529, 10.177, 12.549], [7.216, 5.106, 11.277], [9.844, 0.379, 11.691], [4.617, 9.996, 6.493], [5.6, 1.878, 5.979], [1.66, 4.864, 8.759], [2.139, 3.711, 7.727], [0.287, 9.63, 17.112], [1.529, 2.528, 17.008], [7.58, 3.574, 10.971], [2.496, 8.836, 9.656], [7.954, 4.515, 6.237], [6.371, 6.427, 11.044], [3.749, 8.804, 8.674], [10.024, 2.492, 7.658], [2.183, 3.877, 6.106], [6.379, 2.84, 10.223], [4.959, 3.397, 8.052], [9.86, 1.836, 12.354], [1.64, 0.579, 13.38], [3.728, 3.622, 5.676], [8.817, 10.15, 6.373], [9.662, 0.844, 5.641], [1.021, 2.878, 5.511], [1.15, 9.013, 8.672], [2.7, 1.33, 12.336], [6.242, 6.505, 9.441], [2.187, 6.271, 8.164], [3.611, 8.145, 13.173], [3.721, 0.67, 11.187], [5.723, 0.973, 8.452], [9.463, 8.422, 10.108], [2.645, 10.202, 10.472], [6.803, 7.678, 8.524], [1.872, 5.429, 5.698], [10.202, 9.527, 9.155], [5.679, 7.827, 7.355], [1.657, 7.314, 17.189], [5.149, 3.364, 6.424], [10.038, 2.383, 6.031], [9.385, 9.998, 7.874], [8.171, 4.303, 7.852], [5.798, 0.552, 6.869], [3.983, 1.946, 10.182], [9.48, 3.697, 8.6], [8.848, 3.365, 5.491], [9.1, 3.291, 14.778], [4.233, 8.568, 7.16], [8.01, 8.834, 10.749], [8.938, 3.322, 10.083], [7.244, 10.468, 6.49], [8.555, 5.945, 5.72], [9.135, 7.288, 6.44], [8.368, 10.092, 11.756], [5.246, 2.308, 9.227], [8.223, 7.359, 7.798], [0.26, 7.228, 6.617], [1.817, 6.752, 6.653], [8.934, 8.699, 5.638], [9.236, 3.123, 13.213], [0.823, 1.306, 23.92], [4.988, 4.834, 20.209], [3.417, 3.056, 22.835], [10.14, 8.154, 20.232], [8.666, 6.556, 22.812], [2.056, 10.078, 14.559], [2.301, 4.805, 22.54], [6.102, 6.6, 20.242], [7.546, 4.807, 22.527], [1.183, 0.718, 16.125], [4.788, 3.06, 24.309], [7.23, 10.05, 24.345], [6.082, 1.304, 23.931], [1.044, 4.699, 18.425], [3.418, 6.558, 22.832], [7.617, 3.147, 19.06], [8.664, 10.056, 22.811], [1.974, 3.054, 24.356], [7.086, 8.44, 18.842], [0.961, 3.176, 20.445], [4.985, 1.131, 14.594], [6.083, 4.806, 23.929], [10.032, 3.056, 24.287], [0.827, 4.804, 23.922], [5.01, 10.496, 11.801], [2.834, 0.028, 17.017], [8.46, 5.883, 14.026], [4.827, 1.312, 22.35], [4.828, 8.306, 22.348], [7.231, 6.556, 24.343], [1.973, 6.556, 24.349], [3.652, 10.185, 20.724], [7.547, 8.305, 22.524], [10.075, 1.309, 22.33], [4.132, 2.08, 18.409], [8.903, 3.108, 20.685], [10.075, 8.31, 22.332], [6.439, 4.738, 18.654], [9.655, 7.545, 18.239], [6.084, 8.304, 23.927], [7.574, 6.524, 18.754], [7.231, 3.057, 24.345], [0.826, 8.307, 23.92], [3.571, 6.335, 20.764], [3.416, 10.059, 22.832], [4.787, 10.059, 24.304], [1.22, 1.896, 14.237], [1.972, 10.057, 24.353], [2.8, 9.866, 18.93], [8.835, 6.494, 20.542], [2.431, 3.1, 18.972], [8.97, 4.652, 18.441], [10.034, 6.557, 24.286], [4.787, 6.558, 24.308], [3.639, 3.046, 20.698], [5.503, 8.597, 20.076], [1.403, 8.616, 19.527], [2.443, 6.561, 19.112], [6.964, 1.701, 17.771], [10.268, 4.787, 20.152], [8.664, 3.057, 22.812], [10.356, 1.422, 20.253], [2.299, 1.308, 22.537], [10.075, 4.804, 22.334], [9.478, 10.064, 20.472], [2.302, 8.31, 22.539], [4.825, 4.811, 22.349], [3.85, 8.042, 18.813], [10.031, 10.062, 24.286], [7.546, 1.306, 22.534], [6.375, 10.319, 20.707], [5.055, 1.262, 20.258], [7.31, 7.654, 11.584], [9.691, 1.215, 16.083], [4.968, 0.828, 16.759], [3.571, 4.851, 18.722], [0.887, 6.414, 20.429], [6.512, 6.133, 15.01], [1.567, 1.004, 19.313], [1.851, 3.778, 12.291], [6.196, 2.944, 20.422], [3.217, 7.93, 15.282], [8.416, 0.218, 17.313], [4.985, 10.251, 18.632], [7.774, 3.055, 12.485], [9.369, 1.895, 18.534], [0.686, 5.14, 15.209], [7.108, 10.459, 15.742], [10.313, 4.269, 12.632], [4.426, 6.36, 15.518], [10.279, 3.734, 16.675], [7.336, 6.598, 16.706], [2.546, 5.765, 12.669], [6.542, 7.915, 14.122], [5.936, 9.959, 13.861], [10.308, 6.474, 14.022]]}, "run_times": ["melt and quench of 2 cells with the learned potential PET-MAD, 64 runs (168 atoms): 2,161 to 6,933 s each on 4 vCPUs (AMD EPYC, Intel Xeon).", "r²SCAN relaxation, 127 runs (168 atoms): 713 to 6,654 s each on 16 vCPUs (AMD EPYC, Intel Xeon).", "HSE06 single point, 4 runs (168 atoms): 959 to 1,657 s each on 16 vCPUs (AMD EPYC, Intel Xeon).", "r²SCAN relaxation, with no result as it passed its time limit: 21,604 s on 16 vCPUs (Intel Xeon)."]}